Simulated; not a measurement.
{"formula": "CrCoH", "space_group": "Pmma", "property": "electric field gradients and quadrupole couplings", "method": {"name": "r²SCAN", "program": "dft", "known_error": "In our tests on 74 crystals, none a known magnet or with a U, 83 quadrupole couplings lay typically 10% from the measured ones, but small ones can be far off, and in four salts with nearly degenerate d orbitals Fe's Mössbauer splittings were mostly 1.6 to 3 times too large."}, "notes": ["The gradients are for atoms at rest. Vzz is the tensor's principal value of largest size. A coupling is the size of eQVzz/h, for the isotope's tabulated quadrupole moment Q (Stone, IAEA, INDC(NDS)-0833, 2021).", "The gradients are those of the magnetic state, whose order, uneven filling of the orbitals or slight distortion can give a site a gradient or an asymmetry that the structure's symmetry forbids. Where it makes a site's atoms differ, the largest is given. An NQR line leaves out the hyperfine field of that order, which would split it.", "Our tests had no ²H.", "The remaining notes are on the crystal's structure and ground state.", "r²SCAN can give a metal moments that are too large, or that the real one lacks, and can choose the wrong order.", "r²SCAN puts the magnetic metals Cr, Fe and Co too low in energy beside many of their compounds, so this crystal's energy above the hull may be too high."], "caution": "Some of these results are doubtful; see the notes after them.", "values": {"sites": {"Cr": {"Vzz_1e21_V_per_m2": 1.08, "asymmetry": 0.22, "isotope": "53Cr", "quadrupole_coupling_size_MHz": 3.93, "highest_NQR_line_MHz": 1.98}, "Co": {"Vzz_1e21_V_per_m2": 2.31, "asymmetry": 0.05, "Vzz_axis": "at 48° to the line to its nearest atom, an H", "isotope": "59Co", "quadrupole_coupling_size_MHz": 23.5, "highest_NQR_line_MHz": 5.03}, "H": {"Vzz_1e21_V_per_m2": -0.2, "asymmetry": 0.93, "isotope": "2H", "quadrupole_coupling_size_MHz": 0.014, "highest_NQR_line_MHz": 0.014}}}, "structure": {"cell": {"a": 4.216, "b": 2.653, "c": 4.452}, "sites": [["Cr", "2e", 0.25, 0, 0.196], ["Co", "2f", 0.25, 0.5, 0.6635], ["H", "2b", 0, 0.5, 0]], "relaxed_in": "r²SCAN", "starting_structure": "a calculated one, made by putting other elements into a structure from the Materials Project or the Crystallography Open Database and relaxing it with the learned potential PET-OMat"}, "ground_state": {"method": "r²SCAN", "program": "dft", "energy_above_hull_meV_per_atom": 79, "magnetic_order": "antiferromagnetic", "kind_of_order_is_decided_in_this_method": false}, "notes_on_the_results": {"notes": ["By Löwdin's projections, Co's d orbitals hold 7.83 electrons, and dxy + dx²−y² − (dxz + dyz)/2 − dz² is +0.04, with z along the axis of Vzz. These counts move charge from anions to cations, so they compare only between sites with like neighbours, and to about 0.03 electron. A positive imbalance makes Vzz more positive, but uneven p orbitals, which aren't counted, often outweigh it.", "At Cr and H, a coarser mesh of k-points may change the gradient by up to a quarter, or by 0.04 × 10²¹ V/m² where it is small.", "Where the asymmetry is near 1, Vzz's sign and axis say little.", "The remaining notes are on the crystal's structure and ground state.", "The magnetic order is undecided, since the lowest states are too close to rank with confidence.", "In its magnetic order, a distortion strains the crystal by up to 0.8% and shifts atoms by up to 0.03 Å, which is averaged out in the structure that is given."]}, "run_times": {"this_property": ["r²SCAN single point with electric field gradients, 2 runs (12 atoms, spin-polarised): 42 s (864 k-points) and 1.7 min (2,028 k-points) on 16 vCPUs (Intel Xeon).", "r²SCAN single point (12 atoms, 1,000 k-points, spin-polarised): 65 s on 16 vCPUs (Intel Xeon).", "Together these used 55 vCPU-minutes."]}}